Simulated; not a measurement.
{"formula": "MnTe2O5", "space_group": "P4_2/nbc", "property": "altermagnetism and spin splitting", "method": {"name": "r²SCAN+U (U = 1.7 eV on Mn)", "program": "dft", "known_error": "Its classing of a given order agreed with a second analysis for all 137 antiferromagnets in our tests, so it is as sure as the calculated order and structure."}, "notes": ["The values leave out spin–orbit coupling.", "The remaining notes are on the crystal's structure and ground state.", "In our tests on oxides of divalent Mn or Ni, the gap in r²SCAN with a U was mostly too narrow, by up to 1.8 eV.", "r²SCAN+U can choose the wrong magnetic order, or give one to a crystal that really has none."], "structure": {"origin_choice": 2, "cell": {"a": 8.814, "c": 12.967}, "sites": [["Mn", "4a", 0.25, 0.25, 0], ["Mn", "4c", 0.25, 0.25, 0.25], ["Te", "16k", 0.0381, 0.5643, 0.117], ["O", "8j", 0.5537, 0.5537, 0.25], ["O", "16k", 0.0248, 0.1242, 0.952], ["O", "16k", 0.1024, 0.17, 0.3655]], "relaxed_in": "r²SCAN+U (U = 1.7 eV on Mn)", "starting_structure": "a measured one from the Crystallography Open Database"}, "values": {"is_altermagnet": false, "largest_spin_moment_within_a_sphere_μB": 4.38, "best_other_order_less_best_altermagnet_meV_per_magnetic_atom": -2.2}, "ground_state": {"method": "r²SCAN+U", "program": "dft", "energy_above_hull_meV_per_atom": 3, "magnetic_order": "antiferromagnetic"}, "notes_on_the_results": {"notes": ["In the calculated order, spins are parallel out to 3.24 Å, and opposed in all of the Mn1–Mn1 pairs at 6.23 Å and in all of the Mn2–Mn2 pairs at 6.23 Å. An element's sites are numbered as they come in the structure. The real crystal's pattern can be another.", "It isn't an altermagnet, since an inversion takes one spin's atoms to the other's, which makes the two spins' bands the same at every k-point. Of the orders that were searched, the best altermagnet lies 2.2 meV per Mn higher. That compares the best order of each sort on the structure and k-points of the search's rougher runs, and so leaves out what each gains by relaxing."]}}